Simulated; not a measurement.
{"formula": "MgCr2F12", "space_group": "P-1", "property": "band gap and magnetic moments under pressure", "method": {"name": "r²SCAN+U+rVV10 (U = 1 eV on Cr), from cells of slightly less and more volume with the shape and atoms relaxed, at 0 K", "program": "dft", "known_error": "In our tests of r²SCAN on nine mostly stiff crystals without moments, the gap's dE/d ln V was on average 1.0 eV from the measured one and its dE/dP 7 meV per GPa, though a soft crystal's error per GPa can be many times that, and those tests say nothing of a magnet's slopes."}, "notes": ["Its molecules, chains or layers are only weakly bound to one another, so the modulus, and any slope per GPa, is rough.", "The remaining notes are on the crystal's structure and ground state.", "In our tests on five chlorides and bromides, the gap in r²SCAN with a U was up to 1.5 eV too narrow. We have tested no fluoride, whose gap may be several eV too narrow.", "r²SCAN+U+rVV10 can choose the wrong magnetic order, or give one to a crystal that really has none."], "caution": "Some of these results are doubtful; see the notes after them.", "values": {"gap_slope_with_pressure_meV_per_GPa": -26.5, "gap_slope_with_log_volume_eV": 0.66, "least_direct_gap_slope_with_log_volume_eV": 0.85, "log_moment_slope_with_log_volume": -0.01, "hydrostatic_bulk_modulus_GPa": 24.9}, "structure": {"cell": {"a": 4.826, "b": 5.137, "c": 8.363, "alpha": 74.29, "beta": 89.72, "gamma": 63.17}, "sites": [["Mg", "1a", 0, 0, 0], ["Cr", "2i", 0.2661, 0.5094, 0.7357], ["F", "2i", 0.0092, 0.7369, 0.8632], ["F", "2i", 0.0072, 0.2719, 0.4403], ["F", "2i", 0.072, 0.2725, 0.8034], ["F", "2i", 0.4337, 0.7437, 0.7068], ["F", "2i", 0.4533, 0.7403, 0.0701], ["F", "2i", 0.5025, 0.2625, 0.6337]], "relaxed_in": "r²SCAN+U+rVV10 (U = 1 eV on Cr)", "starting_structure": "a calculated one from the Materials Project"}, "ground_state": {"method": "r²SCAN+U+rVV10", "program": "dft", "energy_above_hull_meV_per_atom": 0, "band_gap_eV": 0.8, "magnetic_order": "ferromagnetic", "kind_of_order_is_decided_in_this_method": false}, "notes_on_the_results": {"notes": ["With 2% less and more volume (steps of 0.02 in ln V), and the shape and atoms relaxed, in the same magnetic order, the pressure changes by +0.54 and −0.45 GPa, which is a bulk modulus of 24.9 GPa. Each 1% of volume changes a by 0.43%, b by 0.19% and c by 0.43%, and the angles too.", "The r²SCAN+U+rVV10 gap changes by −13 meV when squeezed and by +13 meV when stretched, so dE/d ln V is 0.66 eV and dE/dP is −26.5 meV per GPa.", "The least direct gap changes by −17 meV when squeezed and by +17 meV when stretched, so its dE/d ln V is 0.85 eV and its dE/dP is −34.1 meV per GPa.", "The integral of the spin density's size, which is 0.17 μB per atom, changes by +0.02% when squeezed and by −0.03% when stretched, so d ln m/d ln V is −0.01. The net moment doesn't change.", "A slope of under 1 eV in the volume is within the method's error, so even its sign is unsure.", "The remaining notes are on the crystal's structure and ground state.", "The magnetic order is undecided, since the lowest states are too close to rank with confidence.", "The gap depends on the order: in r²SCAN+U+rVV10 and on the same k-points, another state, with opposed spins and no net moment, has a gap that is 0.06 eV wider."]}, "run_times": {"this_property": ["r²SCAN+U+rVV10 relaxation in a fixed cell, 11 runs (15 atoms, 224 k-points, spin-polarised): from 32 s (1 step) to 92 s (6 steps) on 16 vCPUs (AMD EPYC), summing to 11 min.", "r²SCAN+U+rVV10 single point with band energies, 3 runs (15 atoms, 224 k-points, bands at 92 k-points, spin-polarised): 24 to 37 s each on 16 vCPUs (AMD EPYC), summing to 89 s.", "Together these used 3.4 vCPU-hours."]}}